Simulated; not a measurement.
{"formula": "Ca12Al14O33", "space_group": "I-4", "property": "band gap under pressure", "method": {"name": "r²SCAN, from cells of slightly less and more volume with the shape and atoms relaxed, at 0 K", "program": "dft", "known_error": "In our tests of r²SCAN on nine mostly stiff crystals without moments, the gap's dE/d ln V was on average 1.0 eV from the measured one and its dE/dP 7 meV per GPa, though a soft crystal's error per GPa can be many times that."}, "notes": ["The remaining notes are on the crystal's structure and ground state.", "The gap in r²SCAN is typically 20 to 30% too narrow, by our tests."], "structure": {"cell": {"a": 12.002, "c": 11.903}, "sites": [["Ca", "4e", 0, 0, 0.3213], ["Ca", "4f", 0, 0.5, 0.5144], ["Ca", "8g", 0.1113, 0.2468, 0.1227], ["Ca", "8g", 0.1352, 0.7543, 0.6232], ["Al", "2a", 0, 0, 0], ["Al", "2c", 0, 0.5, 0.25], ["Al", "8g", 0.0165, 0.7692, 0.8567], ["Al", "8g", 0.0181, 0.7304, 0.3925], ["Al", "8g", 0.1259, 0.2504, 0.6256], ["O", "2b", 0, 0, 0.5], ["O", "8g", 0.0353, 0.192, 0.7232], ["O", "8g", 0.0373, 0.308, 0.5249], ["O", "8g", 0.058, 0.5972, 0.3411], ["O", "8g", 0.0594, 0.8932, 0.9207], ["O", "8g", 0.0675, 0.3181, 0.9364], ["O", "8g", 0.0691, 0.1938, 0.3068], ["O", "8g", 0.1473, 0.7114, 0.816], ["O", "8g", 0.1534, 0.7797, 0.4273]], "relaxed_in": "r²SCAN", "starting_structure": "a calculated one from the Alexandria database"}, "values": {"gap_slope_with_pressure_meV_per_GPa": 12.1, "gap_slope_with_log_volume_eV": -1.27, "least_direct_gap_slope_with_log_volume_eV": -1.27, "hydrostatic_bulk_modulus_GPa": 106}, "ground_state": {"method": "r²SCAN", "program": "dft", "energy_above_hull_meV_per_atom": 17, "band_gap_eV": 2.26, "magnetic_order": "none"}, "notes_on_the_results": {"notes": ["With 2% less and more volume (steps of 0.02 in ln V), and the shape and atoms relaxed, the pressure changes by +2.20 and −2.02 GPa, which is a bulk modulus of 106 GPa. Each 1% of volume changes a by 0.34% and c by 0.32%.", "The r²SCAN gap changes by +29 meV when squeezed and by −22 meV when stretched, so dE/d ln V is −1.27 eV and dE/dP is 12.1 meV per GPa.", "The gap stays direct, so the least direct gap has nearly the same slope."]}, "run_times": {"this_property": ["r²SCAN relaxation in a fixed cell, 5 runs (59 atoms, 45 k-points): from 29 s (1 step) to 72 s (4 steps) on 16 vCPUs (AMD EPYC), summing to 4.3 min.", "r²SCAN single point with band energies, 3 runs (59 atoms, 16 k-points, bands at 31 k-points): 42 to 53 s each on 16 vCPUs (AMD EPYC), summing to 2.4 min.", "Together these used 1.8 vCPU-hours."]}}